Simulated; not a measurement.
{"title": "Be dissolved in Ti", "series": ["Be in elemental metals, between the sites", "Be in elemental metals, on the host's site", "Guests in Ti, between the sites", "Guests in Ti, on the host's site"], "method": "Plane-wave PAW DFT in our DFT code, in a neutral periodic cell of the ideal crystal, of fixed size, at 0 K, with no zero-point energy or spin–orbit coupling. The learned potential PET-OMat-S 1.0 proposed starting structures, and gives none of the values. r²SCAN relaxed them with quicker settings: a 2×2×2 k-mesh, a smearing of 0.2 eV, coarser grids, larger cores for a host's late metals, and plane waves that fade out around 390 eV. r²SCAN's energies are single points at those structures, on a 6×6×5 mesh (interpolated from a coarser one) with that cutoff at 390 eV and a search for lower electronic and magnetic states, and are extrapolated from a smearing of 0.1 eV to none. PBEsol, RPBE and optB86b-vdW gave single points on the coarse mesh, with spin only where r²SCAN has moments and with those structures stretched to each one's own lattice, and take r²SCAN's correction for the mesh.", "definitions": "A solution energy is that of putting one guest atom in the crystal, and is positive where that costs energy. The guest comes from hexagonal close-packed Be. A removed host atom joins the host. A relaxation volume is by how much the defect would swell the crystal at a fixed shape (which the bulk modulus also assumes), from the cell's pressure. The strain energy is roughly what that swelling would take off the solution energy, and hasn't been taken off. A route's highest saddle includes the making of any vacancy, and so is its activation energy in equilibrium, along its easiest direction. Routes and sites that aren't listed aren't compared, and may be lower.", "known_errors": "These solution energies haven't been checked against measurements. Fast diffusers' activation energies in Ti and Zr were on average 24% off the measured ones. That misses our mark for the values. In metals, solutes' activation energies by vacancies were on average 6% off the measured ones, and their differences 74%. That misses our mark for the differences. In tests, a final mesh 1.6 times as dense moved 9 solution energies by 0.03 eV on average (0.9% of their size, and 0.06 eV at most). Cells of twice the size moved 15 solution energies by 0.05 eV on average (1.4% of their size, and 0.19 eV at most). VASP in our DFT code's place moved 9 solution energies by 0.01 eV on average (0.3% of their size, and 0.03 eV at most).", "host": {"name": "Ti", "structure": "hexagonal close-packed", "space_group": "P6_3/mmc (194)", "r²SCAN lattice constants, Å": [2.936, 2.936, 4.639], "r²SCAN bulk modulus, GPa": 117, "supercell": "96 sites, at least 11.74 Å from their images"}, "sites": {"on the Ti site": {"solution energy, eV": {"r²SCAN": 0.3, "PBEsol": 0.27, "RPBE": 0.32, "optB86b-vdW": 0.27}, "agreement": "r²SCAN, PBEsol, RPBE and optB86b-vdW put it from 0.27 to 0.32 eV, a spread of 17% of r²SCAN's value.", "in r²SCAN": {"guest's nearest atoms' distances, Å": {"Ti": [2.79, 2.79, 2.79, 2.79, 2.79, 2.79, 2.88, 2.88, 2.88, 2.88, 2.88, 2.88]}, "guest's moment, μB": 0.0, "relaxation volume, Å³": -8.3, "those distances in the perfect crystal, Å": {"Ti": [2.87, 2.87, 2.87, 2.87, 2.87, 2.87, 2.94, 2.94, 2.94, 2.94, 2.94, 2.94]}, "guest's distance from the site, Å": 0.0, "largest move of a host atom, Å": 0.09, "strain energy of the fixed cell, eV": 0.02, "atoms around the guest (x y z from it, Å)": "Ti -1.42 -0.82 -2.26; Ti 0.00 1.63 -2.26; Ti 0.00 1.64 2.26; Ti -1.41 -0.82 2.26; Ti 1.41 -0.82 -2.26; Ti 1.42 -0.82 2.26; Ti 2.88 0.04 0.00; Ti -1.41 -2.51 0.00; Ti 1.41 -2.51 0.00; Ti 1.47 2.48 0.00; Ti -1.48 2.48 0.00; Ti -2.88 0.04 0.00"}}, "added, as an interstitial": {"solution energy, eV": {"r²SCAN": 1.65, "PBEsol": 1.68, "RPBE": 1.61, "optB86b-vdW": 1.66}, "agreement": "r²SCAN, PBEsol, RPBE and optB86b-vdW put it from 1.61 to 1.68 eV, a spread of 4% of r²SCAN's value.", "in r²SCAN": {"form": "The guest lies off the sites, 1.73 Å from the nearest.", "guest's nearest atoms' distances, Å": {"Ti": [2.22, 2.22, 2.32, 2.32, 2.44, 2.45]}, "guest's moment, μB": 0.0, "relaxation volume, Å³": 11.1, "atoms around the guest (x y z from it, Å)": "Ti 1.18 -1.11 -1.52; Ti 1.17 1.12 1.52; Ti -0.63 -1.79 1.33; Ti -0.64 1.80 -1.32; Ti -1.98 -0.80 -1.19; Ti -1.97 0.82 1.19; Ti 2.27 -1.55 1.02; Ti 2.26 1.57 -1.02", "strain energy of the fixed cell, eV": 0.03}}}, "compared": {"lowest of these sites": {"r²SCAN": "Ti site", "PBEsol": "Ti site", "RPBE": "Ti site", "optB86b-vdW": "Ti site"}, "each route's highest saddle over the guest on its lowest site, eV": {"as an interstitial": {"r²SCAN": 1.88, "PBEsol": 1.85, "RPBE": 1.8, "optB86b-vdW": 1.84}, "by vacancies": {"r²SCAN": 3.37, "PBEsol": 3.19, "RPBE": 3.01, "optB86b-vdW": 3.11}}, "lowest of these routes": {"r²SCAN": "as an interstitial", "PBEsol": "as an interstitial", "RPBE": "as an interstitial", "optB86b-vdW": "as an interstitial"}}, "run_times": ["r²SCAN relaxation of the perfect supercell, in our DFT code (96 atoms): 96 s on 16 vCPUs (AMD EPYC).", "r²SCAN single points at the full cutoff, on the fine mesh with a search for lower electronic states, and on the coarse mesh, in our DFT code (96 atoms): 514 s on 16 vCPUs (AMD EPYC).", "single points in PBEsol, RPBE, optB86b-vdW, in our DFT code (96 atoms): 118 s on 8 vCPUs (AMD EPYC).", "relaxations of a reference crystal or molecule in each functional, in our DFT code, 4 runs (2 atoms): 5 to 12 s each on 8 vCPUs (AMD EPYC).", "a search for single sites' forms with the learned potential PET-OMat-S 1.0, which only proposes structures (96 atoms): 88 s on 4 vCPUs (AMD EPYC).", "r²SCAN relaxations of one site, in our DFT code (96 atoms): 160 s on 8 vCPUs (AMD EPYC 9755).", "r²SCAN single points at the full cutoff, on the fine mesh with a search for lower electronic states, and on the coarse mesh, in our DFT code, 4 runs (96 to 97 atoms): 36 to 64 s each on one H100.", "single points in PBEsol, RPBE, optB86b-vdW, in our DFT code, 2 runs (96 to 97 atoms): 10 to 25 s each on one H100.", "a search for forms and paths with the learned potential PET-OMat-S 1.0, which only proposes structures (97 atoms): 321 s on 8 vCPUs (AMD EPYC).", "a stretch of the search for the lowest path, which is many r²SCAN relaxations and elastic bands, in our DFT code (97 atoms): 479 s on one H100."]}